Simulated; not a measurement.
{"formula": "Sc6PS2", "space_group": "C2/m", "property": "relaxed structure and formation energy", "method": {"name": "r²SCAN", "program": "dft", "known_error": "On compounds other than oxides and halides in our tests, it missed measured formation enthalpies by 0.06 eV per atom and volumes by 1.6% on average. Its competing phases and elements may have used any of our builds. Put on one zero, their energies agreed within 0.13 meV per atom in nine of ten, but about one magnetic run in fifty ended in another state."}, "notes": ["A learned potential took the relaxation's first steps, and DFT finished it. No distortion of lower symmetry was looked for, except any that an order of spins or orbitals brings, so the crystal may be unstable against one.", "The hull is built from a list of measured and predicted phases of these elements, in the same method. Most of those were relaxed by a learned potential and then loosely by DFT, which in a few left the potential's cell as it was.", "In our tests the cohesive energies of 22 transition metals missed by 0.4 eV per atom on average, and a compound carries its elements' errors in proportion.", "The states at the Fermi level are averaged over about 0.1 eV.", "A label such as Sc1 counts that element's sites, in the structure's order.", "The formation energy is relative to hcp Sc (ferromagnetic in r²SCAN, unlike the real metal; the moments lower that metal by about 40 meV per Sc atom), black P (measured enthalpies usually start from red P or else from white P, which lies higher) and orthorhombic S₈.", "Our list of phases has no other structure of this formula, so none was compared.", "r²SCAN can give a metal moments that are too large, or that the real one lacks, and can choose the wrong order."], "structure": {"cell": {"a": 13.088, "b": 3.565, "c": 8.45, "beta": 104.98}, "sites": [["Sc", "4i", 0.0223, 0, 0.3109], ["Sc", "4i", 0.3115, 0, 0.3559], ["Sc", "4i", 0.3567, 0, 0.9768], ["P", "2a", 0, 0, 0], ["S", "4i", 0.3324, 0, 0.6646]], "relaxed_in": "r²SCAN", "before_relaxation": {"source": "a calculated one from the Alexandria database", "space_group": "C2/m", "cell": {"a": 13.058, "b": 3.581, "c": 8.454, "beta": 104.6}, "sites": [["Sc", "4i", 0.0234, 0, 0.3115], ["Sc", "4i", 0.3113, 0, 0.3586], ["Sc", "4i", 0.357, 0, 0.977], ["P", "2a", 0, 0, 0], ["S", "4i", 0.3322, 0, 0.6663]]}}, "values": {"formation_energy_eV_per_atom": -1.277, "energy_above_hull_meV_per_atom": 73, "cohesive_energy_eV_per_atom": 4.99, "band_gap_eV": 0.0, "states_at_fermi_level_per_eV_per_atom": 0.57, "unenhanced_sommerfeld_coefficient_mJ_per_K2_per_mol_of_atoms": 1.35, "density_g_per_cm3": 3.18, "volume_Å3_per_atom": 21.16, "magnetic_order": "antiferromagnetic", "kind_of_order_is_decided_in_this_method": true, "net_moment_μB_per_formula_unit": 0.0, "dimensions_of_bonding": 3, "is_polar": false, "nearest_neighbours_Å": {"Sc–S": 2.55, "Sc–P": 2.56}, "neighbours": {"Sc1": "1 P at 2.57 Å, 2 S at 2.58 Å and 12 Sc at 3.39 to 3.70 Å", "Sc2": "3 S (1 at 2.55 and 2 at 2.57 Å) and 9 Sc at 3.39 to 3.57 Å", "Sc3": "2 P at 2.56 Å, 1 S at 2.57 Å and 12 Sc at 3.40 to 3.69 Å", "P": "6 Sc (4 at 2.56 and 2 at 2.57 Å) [PSc₆ octahedron]", "S": "6 Sc (1 at 2.55, 3 at 2.57 and 2 at 2.58 Å) [SSc₆ octahedron]"}, "lowest_mixture_of_other_formulas": [{"formula": "Sc3PS2", "space_group": "Immm", "share_of_atoms": 0.667, "formation_energy_eV_per_atom": -2.025, "structure_is_from": "Alexandria"}, {"formula": "Sc", "share_of_atoms": 0.333}], "energy_above_that_mixture_meV_per_atom": 73}, "notes_on_the_results": {"notes": ["Through its 1 P and 2 S, Sc1 shares edges with 3 Sc, and corners with 9 Sc (Sc–S/P–Sc 88 to 180°). Through its 3 S, Sc2 shares edges with 3 Sc, and corners with 9 Sc (Sc–S–Sc 88 to 179°). Through its 2 P and 1 S, Sc3 shares edges with 3 Sc, and corners with 9 Sc (Sc–P/S–Sc 88 to 180°)."]}, "run_times": {"relaxation_and_ground_state": ["The learned potential PET-MAD, first guess at the structure, which DFT may not use (9 atoms): 18 s on 4 vCPUs (AMD EPYC).", "r²SCAN single point, 2 runs (9 atoms): 13 s (240 k-points, light settings) and 35 s (60 k-points, spin-polarised) on 4 vCPUs (AMD EPYC).", "r²SCAN single point, 17 runs (spin-polarised): from 17 s (9 atoms, 288 k-points, light settings) to 3.7 min (18 atoms, 144 k-points, light settings) on 16 vCPUs (AMD EPYC), summing to 14 min.", "r²SCAN relaxation, 3 runs (9 atoms, spin-polarised): from 30 s (480 k-points, 5 steps) to 45 s (225 k-points, 5 steps) on 16 vCPUs (AMD EPYC), summing to 1.9 min.", "r²SCAN single point with band energies (9 atoms, 480 k-points, bands at 314 k-points, spin-polarised): 65 s on 16 vCPUs (AMD EPYC).", "Together these used 4.5 vCPU-hours."]}}